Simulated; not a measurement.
{"formula": "LaYO3", "space_group": "P2_1/m", "property": "effective masses", "method": {"name": "r²SCAN without spin–orbit coupling or phonons, as the bare bands' conductivity masses, averaged over each edge's carriers at 300 K", "program": "The DFT code and BoltzTraP2 26.3.1", "known_error": "In our tests against HSE06 with spin–orbit coupling, r²SCAN's mean masses were 8% off for the electrons of 12 semiconductors and 13% off for the holes of nine, which were mostly too light."}, "notes": ["A carrier's mass is the harmonic mean over directions.", "The distance to the next band is the least at one k-point, among the states within 0.1 eV of the edge.", "Coordinates of k are in the reciprocal axes of the conventional cell.", "The remaining notes are on the crystal's structure and ground state.", "The gap in r²SCAN is typically 20 to 30% too narrow, by our tests."], "caution": "Some of these results are doubtful; see the notes after them.", "structure": {"cell": {"a": 5.818, "b": 3.965, "c": 8.258, "beta": 100.87}, "sites": [["La", "2e", 0.2248, 0.25, 0.3928], ["Y", "2e", 0.3946, 0.25, 0.833], ["O", "2e", 0.0651, 0.25, 0.6587], ["O", "2e", 0.4341, 0.25, 0.1156], ["O", "2e", 0.5532, 0.25, 0.6183]], "relaxed_in": "r²SCAN", "starting_structure": "a calculated one from the Alexandria database"}, "values": {"electron_mass_mₑ": 0.67, "electron_masses_by_direction_mₑ": {"at 14° from a": 0.63, "along b": 0.66, "at 14° from the normal to the ab plane": 0.74}, "electron_density_of_states_mass_mₑ": 0.66, "effective_density_of_conduction_states_at_300_K_per_cm3": 1.3e+19, "conduction_bottom_at": "Γ", "distance_to_the_next_conduction_band_eV": 1.73, "hole_mass_mₑ": 2.6, "hole_masses_by_direction_mₑ": {"at 5° from a": 1.5, "along b": 4.0, "at 5° from the normal to the ab plane": 5.0}, "hole_density_of_states_mass_mₑ": 7.1, "effective_density_of_valence_states_at_300_K_per_cm3": 4.7e+20, "valence_top_at": "near k = (0.5, 0.19, −0.5)", "distance_to_the_next_valence_band_eV": 0.01}, "ground_state": {"method": "r²SCAN", "program": "dft", "energy_above_hull_meV_per_atom": 97, "magnetic_order": "none"}, "notes_on_the_results": {"notes": ["HSE06 puts the valence top at Γ, so the holes' masses may differ from these.", "The remaining notes are on the crystal's structure and ground state.", "Another structure of this formula, one from the Materials Project in space group Pnma, lies 81 meV per atom below the crystal."]}, "run_times": {"this_property": ["r²SCAN single point with band energies, 2 runs (10 atoms, 48 k-points): 10 s (bands at 1 k-point) and 12 s (bands at 88 k-points) on 4 vCPUs.", "r²SCAN single point with band energies, 4 runs (10 atoms, 48 k-points): from 9 s (bands at 320 k-points) to 13 s (bands at 283 k-points) on 16 vCPUs (AMD EPYC), summing to 44 s.", "BoltzTraP2, band interpolation and Boltzmann transport (10 atoms, 5 bands, 597 irreducible k-points): 7 s on 4 vCPUs (Intel Xeon).", "Together these used 14 vCPU-minutes."]}}